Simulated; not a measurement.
{"formula": "La6CN2F3", "space_group": "C2/m", "property": "electric field gradients and quadrupole couplings", "method": {"name": "r²SCAN", "program": "dft", "known_error": "In our tests on 74 crystals, 83 quadrupole couplings of various elements lay typically 10% from the measured ones, and within 25% four times in five, though small ones can be far off."}, "notes": ["The gradients are for atoms at rest. Vzz is the tensor's principal value of largest size. A coupling is the size of eQVzz/h, for the isotope's tabulated quadrupole moment Q (Stone, IAEA, INDC(NDS)-0833, 2021). A site's number counts its element's sites in the structure's order."], "caution": "Some of these results are doubtful; see the notes after them.", "values": {"sites": {"La1": {"Vzz_1e21_V_per_m2": 2.89, "asymmetry": 0.57, "isotope": "139La", "quadrupole_coupling_size_MHz": 14.4, "highest_NQR_line_MHz": 2.98}, "La2": {"Vzz_1e21_V_per_m2": 1.66, "asymmetry": 0.78, "isotope": "139La", "quadrupole_coupling_size_MHz": 8.28, "highest_NQR_line_MHz": 1.66}, "La3": {"Vzz_1e21_V_per_m2": 3.3, "asymmetry": 0.73, "isotope": "139La", "quadrupole_coupling_size_MHz": 16.4, "highest_NQR_line_MHz": 3.33}, "C": {"Vzz_1e21_V_per_m2": 0.44, "asymmetry": 0.05}, "N": {"Vzz_1e21_V_per_m2": -0.53, "asymmetry": 0.88, "Vzz_axis": "towards a neighbouring La", "isotope": "14N", "quadrupole_coupling_size_MHz": 0.263, "highest_NQR_line_MHz": 0.255}, "F1": {"Vzz_1e21_V_per_m2": 0.77, "asymmetry": 0.54}, "F2": {"Vzz_1e21_V_per_m2": -0.48, "asymmetry": 0.16}}}, "structure": {"cell": {"a": 16.539, "b": 3.719, "c": 7.591, "beta": 105.59}, "sites": [["La", "4i", 0.163, 0, 0.1003], ["La", "4i", 0.174, 0, 0.5683], ["La", "4i", 0.4919, 0, 0.7602], ["C", "2a", 0, 0, 0], ["N", "4i", 0.3315, 0, 0.6645], ["F", "2c", 0, 0, 0.5], ["F", "4i", 0.3399, 0, 0.173]], "relaxed_in": "r²SCAN", "starting_structure": "a calculated one from the Alexandria database"}, "ground_state": {"method": "r²SCAN", "program": "dft", "energy_above_hull_meV_per_atom": 44, "magnetic_order": "none"}, "notes_on_the_results": {"notes": ["By Löwdin's projections, N's p orbital along the axis of Vzz holds 1.36 electrons, and the two across it 1.35 each on average. These counts move charge from anions to cations, so they compare only between sites with like neighbours, and to about 0.03 electron. In our tests an imbalance of under 0.2 electron followed the gradient poorly.", "At La1, La2, La3, C, F1 and F2, a coarser mesh of k-points may change the gradient by up to a quarter, or by 0.04 × 10²¹ V/m² where it is small.", "Where the asymmetry is near 1, Vzz's sign and axis say little."]}, "run_times": {"this_property": ["r²SCAN single point with electric field gradients, 2 runs (12 atoms): 14 s (450 k-points) and 21 s (972 k-points) on 16 vCPUs (AMD EPYC).", "r²SCAN single point (12 atoms, 450 k-points): 18 s on 16 vCPUs (AMD EPYC).", "Together these used 14 vCPU-minutes."]}}